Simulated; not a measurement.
{"formula": "Mn2InGaO6", "space_group": "R3", "property": "effective masses", "method": {"name": "r²SCAN+U without spin–orbit coupling or phonons, as the bare bands' conductivity masses, averaged over each edge's carriers at 300 K", "program": "The DFT code and BoltzTraP2 26.3.1", "known_error": "We have no test on magnets, whose masses depend strongly on the functional and the U."}, "notes": ["A carrier's mass is the harmonic mean over directions.", "The distance to the next band is the least at one k-point, among the states within 0.1 eV of the edge.", "A density-of-states mass is that of one band with both spins which would hold as many carriers.", "Spin–orbit coupling on its heavy atoms can change the masses markedly.", "The moments are held in their order, which a real crystal may have lost at 300 K. Another order, even of nearly the same energy, can halve or double a heavy mass.", "These masses can depend strongly on the U, and with the same U two codes differed by a quarter in one of our tests. Real carriers in such a crystal may hop as small polarons, which are left out.", "Coordinates of k are in the reciprocal axes of the conventional cell.", "The remaining notes are on the crystal's structure and ground state.", "In our tests on oxides, the gap in r²SCAN with a U missed measured ones by 0.5 eV on average, and was about as often too wide as too narrow.", "r²SCAN+U can choose the wrong magnetic order, or give one to a crystal that really has none."], "caution": "Some of these results are doubtful; see the notes after them.", "structure": {"cell": {"a": 5.135, "c": 14.094}, "sites": [["Mn", "3a", 0, 0, 0], ["Mn", "3a", 0, 0, 0.4833], ["In", "3a", 0, 0, 0.2065], ["Ga", "3a", 0, 0, 0.6916], ["O", "9b", 0.0112, 0.628, 0.264], ["O", "9b", 0.0435, 0.3612, 0.7523]], "relaxed_in": "r²SCAN+U (U = 1.7 eV on Mn)", "starting_structure": "a calculated one from the Alexandria database"}, "values": {"electron_mass_mₑ": 1.4, "electron_masses_by_direction_mₑ": {"in the ab plane": 1.6, "along c": 1.2}, "electron_density_of_states_mass_mₑ": 3.1, "effective_density_of_conduction_states_at_300_K_per_cm3": 1.4e+20, "conduction_bottom_at": "near k = (0.41, −0.24, 0.87)", "distance_to_the_next_conduction_band_of_its_spin_eV": 0.42, "distance_to_the_conduction_bottom_of_the_other_spin_eV": 1.24, "hole_mass_mₑ": 1.5, "hole_masses_by_direction_mₑ": {"in the ab plane": 1.4, "along c": 1.6}, "hole_density_of_states_mass_mₑ": 2.5, "effective_density_of_valence_states_at_300_K_per_cm3": 1e+20, "valence_top_at": "zone-boundary point k = (0.5, 0, 0.5)", "distance_to_the_next_valence_band_of_its_spin_eV": 0.24, "distance_to_the_valence_top_of_the_other_spin_eV": 1.88}, "ground_state": {"method": "r²SCAN+U", "program": "dft", "energy_above_hull_meV_per_atom": 48, "magnetic_order": "ferromagnetic"}, "notes_on_the_results": {"notes": ["The gap of these bands, 0.86 eV, is well under HSE06's, 1.69, but HSE06 can overstate the gaps of such compounds, so either may be the nearer."]}, "run_times": {"this_property": ["r²SCAN+U single point with band energies, 6 runs (10 atoms, 8×8×8 k-mesh, spin-polarised): from 13 s (bands at 1 k-point) to 46 s (bands at 320 k-points) on 16 vCPUs (AMD EPYC), summing to 2.9 min.", "BoltzTraP2, band interpolation and Boltzmann transport (10 atoms, 4 bands, 577 irreducible k-points): 10 s on 4 vCPUs (AMD EPYC).", "Together these used 47 vCPU-minutes."]}}